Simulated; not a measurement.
{"title": "Co-reactant's ligand exchange, on β-Si₃N₄(0001) with 6.0 NH₂ and 6.0 NH per nm²: first SiH₃(NiPr₂) binds at N–H and loses NiPr₂ as HNiPr₂; and in this step NH₃ replaces the grafted group's H with NH₂, releasing H₂", "sort": "co-reactant's ligand exchange", "process": "Steps of this sort occur in a co-reactant's half-cycle of atomic layer deposition. These molecules and this surface are one of many combinations that were calculated for comparison, and need not be a working process.", "equation": "N–SiH₃* + NH₃ → N–SiH₂(NH₂)* + H₂", "notation": "A star marks what is bound to the surface. The atoms before a grafted atom count the surface's hydrogens that its ligands have taken, and it may be bonded to more. NiPr₂ is diisopropylamido.", "surface": "β-Si₃N₄(0001) with 6.0 NH₂ and 6.0 NH per nm², carrying the product of N–H* + SiH₃(NiPr₂) → N–SiH₃* + HNiPr₂. Its Si atom is bonded to one NH of the face's own", "molecules": ["SiH₃(NiPr₂), (diisopropylamino)silane (DIPAS)", "NH₃, ammonia", "H₂, hydrogen"], "series": [{"series": "on several surfaces: first SiH₃(NiPr₂) binds at X–H and loses NiPr₂ as HNiPr₂; and in this step NH₃ replaces the grafted group's H with NH₂, releasing H₂", "what_changes": "the surface", "here": "β-Si₃N₄(0001) with 6.0 NH₂ and 6.0 NH per nm²"}, {"series": "on β-Si₃N₄(0001) with 6.0 NH₂ and 6.0 NH per nm²: first SiH₃(NiPr₂) binds at N–H and loses NiPr₂ as HNiPr₂; and in this step HY replaces the grafted group's H with Y, releasing H₂", "what_changes": "the molecule HY", "here": "NH₃"}, {"series": "on β-Si₃N₄(0001) with 6.0 NH₂ and 6.0 NH per nm²: first SiH₃(NiPr₂) binds at N–H and loses NiPr₂ as HNiPr₂; and in this step NH₃ replaces the grafted group's H with NH₂, releasing H₂, with or without a helper, whose own adsorption counts in energies from the gas", "what_changes": "the helping molecule", "here": "none"}], "method": {"slab": "The slab was cut from the bulk crystal, with five atomic planes. Its lowest layers are held at the bulk's places, and their cut bonds are capped with H. Its top was annealed with the learned potential PET-MAD-S 1.6, and r²SCAN+rVV10 then chose among several forms. The cell has r²SCAN+rVV10's own lattice constants. The crystal's own narrow channels run straight through the slab, to its held back. For this record DFT relaxed all but the 60 held atoms of the slab's 162 (Si₄₆N₆₉H₄₇), in a periodic cell of 13.16 by 13.16 Å at 120° (1.50 nm²) that is 27.5 Å high.", "dft": "Plane-wave PAW DFT in our DFT code, with a cutoff of 510 eV (around which the plane waves fade out), the Γ point alone, Gaussian smearing of 0.01 eV and a dipole correction. Each gas is one molecule in a box, at the same cutoff. Structures were converged on r²SCAN+rVV10's own forces, to 0.03 eV/Å unless a doubt says otherwise, by our optimiser, in which a learned potential only chooses the next point. Each energy is then a single point with a search for lower electronic states, magnetic ones included. The values in HSE06-D3(BJ), rev-vdW-DF2, RPBE and ωB97M-V are such single points on r²SCAN+rVV10's structures, and not those methods' own minima or saddles. RPBE has no dispersion term, so can put a state that dispersion binds, as it does a large adsorbed molecule, far too high.", "search": "Paths were searched with the potential PET-MAD (PET-MAD-S 1.6, learned from r²SCAN without spin), with D3(BJ) added. From 11 choices of reacting atoms it relaxed 208 poses with the bonds half made, tried to climb from 38 of them to saddles, and drove the bonds from 20 other starts, and found 45 paths, repeats included. The choices were of these sorts: at the grafted Si, with the molecule's hydrogen going straight to the H; at the grafted Si, with the molecule's proton passed on by an NH bonded to two Si; at the grafted Si, with the molecule's proton passed on by an NH₂ bonded to one Si. A second learned potential made 172 further searches for saddles and relaxed 200 poses of the adsorbed gas. 10 of the lowest paths were then tried in DFT. The record gives one that runs downhill from the gas if there is one, and otherwise the lowest, preferring those without side reactions. Each saddle has a negative curvature in DFT, and was followed down on both sides. A lower path, or another reaction altogether, may exist. Any barrier between the gas and the path's start wasn't searched for in DFT.", "clusters": "A value “on a cluster” is the slab's in ωB97M-V, plus the named method's less ωB97M-V's on H13N3Si2, which is cut from each structure around the reacting atoms, with H on its 4 cut bonds. A gas is its own cluster. Those runs are our DFT code's, all-electron and scalar-relativistic, with the functionals in x2c-TZVPPall with added diffuse functions, and with no counterpoise correction. CCSD(T) is on restricted Hartree–Fock orbitals, with a frozen core and frozen natural orbitals, in x2c-TZVPPall, and MP2 adds the step to x2c-QZVPPall with diffuse functions, without extrapolating. Whatever the cluster leaves out, such as most of a molecule's binding by dispersion, stays the hybrid's. As a test of the cut, the change from r²SCAN+rVV10 to ωB97M-V in the barrier differs by 0.07 eV between cluster and slab, or 5% of that value.", "zero_point_terms": "They are harmonic, from the vibrations of 14 atoms at and around the reacting bonds, with all the others held. Each is for r²SCAN+rVV10's own states, and needn't suit a method whose value is between others.", "warnings": "The optimiser's points go through the program's interface for dynamics, which can warn of a trajectory's energy whenever the search jumps to an unrelated structure. A real change of electronic state at a given structure shows against its single point, and is then listed as a doubt."}, "known_errors": ["This sort of step missed our check against measurements. Against 4 measured apparent activation energies, of silanes with silica's OH and of water with Al–CH₃, with zero-point terms added, r²SCAN+rVV10 was off by 0.27 eV on average (31% of their mean size), and too low in 2. On the same structures the error was 0.26 eV (30%) in HSE06-D3(BJ), 0.28 eV (33%) in rev-vdW-DF2, 0.48 eV (56%) in RPBE. Of 5 differences over 0.3 eV between those cases, r²SCAN+rVV10 had the right sign in 3, and was off by 0.45 eV (55%) on average. One reference was measured in supercritical CO₂, and one is our slope through two measured rates. No barrier of a metal precursor, or on a nitride, was checked. As a rough test of energies, one molecule's ligand exchanges in r²SCAN+rVV10 released this share of a whole cycle's measured heat, which includes the film's condensation: 72% for Al₂O₃.", "In 97 random steps of this kind, searched with one potential, a second search with twice the tries found a path more than 0.1 eV lower, or one with no barrier, in 16, where barriers averaged 0.9 eV. Three slower ones hadn't ended, and neither search can find a mechanism that wasn't among its routes.", "On our structures, mostly of non-metals, VASP's single points repeated 133 of r²SCAN+rVV10's barriers to 0.008 eV on average (1% of their mean size), and 159 reaction energies to 0.012 eV (1%). A finer k-mesh moved such values by under 0.01 eV on average (under 1%), and by 0.17 eV at most.", "Energies are electronic ones, extrapolated to no smearing, with no zero-point, thermal or entropy terms and no spin–orbit coupling. They hold for this slab and coverage, and the slab's size wasn't varied for this case."], "reacting_bonds": {"site_and_mechanism": "at the grafted Si, with the molecule's proton passed on by an NH₂ bonded to one Si", "bonds_to_form": ["Si159–N163", "H164–N151", "H154–H161"], "bonds_to_break": ["N163–H164", "N151–H154", "Si159–H161"]}, "outcome": "Two saddles were found on the path.", "values": [{"quantity": "barrier", "definition": "The energy of saddle 2 less that of the path's start. It's the path's largest rise from a minimum to a later saddle.", "eV": {"r²SCAN+rVV10": 1.34, "CCSD(T) on a cluster": 1.49, "HSE06-D3(BJ)": 1.38, "rev-vdW-DF2": 1.37, "RPBE": 1.55, "ωB97M-V": 1.44}, "agreement": "The slab's 4 methods with dispersion span 0.10 eV, or 7% of r²SCAN+rVV10's value.", "zero_point_term_to_add_eV": {"r²SCAN+rVV10": 0.06}}, {"quantity": "saddle's energy from the gas", "definition": "The energy of saddle 2 less that of the reactants apart. It's negative where the saddle lies below the gas's level.", "eV": {"r²SCAN+rVV10": 1.07, "CCSD(T) on a cluster": 1.24, "HSE06-D3(BJ)": 1.12, "rev-vdW-DF2": 1.14, "RPBE": 1.57, "ωB97M-V": 1.19}, "agreement": "The slab's 4 methods with dispersion agree on the sign, and span 0.12 eV, or 11% of r²SCAN+rVV10's value. RPBE, without dispersion, has the same sign as r²SCAN+rVV10.", "zero_point_term_to_add_eV": {"r²SCAN+rVV10": 0.11}}, {"quantity": "reverse barrier", "definition": "The energy of saddle 2 less that of the path's end. It's the largest such rise on the way back from the path's end.", "eV": {"r²SCAN+rVV10": 1.65, "CCSD(T) on a cluster": 1.8, "HSE06-D3(BJ)": 1.62, "rev-vdW-DF2": 1.68, "RPBE": 1.76, "ωB97M-V": 1.74}, "agreement": "The slab's 4 methods with dispersion span 0.12 eV, or 7% of r²SCAN+rVV10's value.", "zero_point_term_to_add_eV": {"r²SCAN+rVV10": 0.19}}, {"quantity": "adsorption energy", "definition": "The energy of the path's start less that of the reactants apart. It's negative where the gas binds, before it reacts. Only places near the reacting sites were searched.", "eV": {"r²SCAN+rVV10": -0.26, "CCSD(T) on a cluster": -0.25, "HSE06-D3(BJ)": -0.26, "rev-vdW-DF2": -0.23, "RPBE": 0.02, "ωB97M-V": -0.25}, "agreement": "The slab's 4 methods with dispersion agree on the sign, and span 0.03 eV, or 12% of r²SCAN+rVV10's value.", "zero_point_term_to_add_eV": {"r²SCAN+rVV10": 0.06}}, {"quantity": "reaction energy", "definition": "The energy of the products apart less that of the reactants apart. It's negative where the step releases energy. The surface after was relaxed from this path's end, and may not be in its lowest form.", "eV": {"r²SCAN+rVV10": -0.51, "CCSD(T) on a cluster": -0.49, "HSE06-D3(BJ)": -0.42, "rev-vdW-DF2": -0.47, "RPBE": -0.21, "ωB97M-V": -0.48}, "agreement": "The slab's 4 methods with dispersion agree on the sign, and span 0.09 eV, or 18% of r²SCAN+rVV10's value. RPBE, without dispersion, has the same sign as r²SCAN+rVV10.", "zero_point_term_to_add_eV": {"r²SCAN+rVV10": -0.14}}, {"quantity": "reaction energy before anything leaves", "definition": "The energy of the path's end less that of the reactants apart.", "eV": {"r²SCAN+rVV10": -0.57, "CCSD(T) on a cluster": -0.56, "HSE06-D3(BJ)": -0.5, "rev-vdW-DF2": -0.54, "RPBE": -0.19, "ωB97M-V": -0.55}, "agreement": "The slab's 4 methods with dispersion agree on the sign, and span 0.07 eV, or 12% of r²SCAN+rVV10's value. RPBE, without dispersion, has the same sign as r²SCAN+rVV10.", "zero_point_term_to_add_eV": {"r²SCAN+rVV10": -0.07}}, {"quantity": "desorption energy of what leaves", "definition": "The energy of the products apart less that of the path's end. It includes the surface's relaxation afterwards, and no barrier to it was searched for.", "eV": {"r²SCAN+rVV10": 0.06, "CCSD(T) on a cluster": 0.07, "HSE06-D3(BJ)": 0.08, "rev-vdW-DF2": 0.07, "RPBE": -0.02, "ωB97M-V": 0.07}, "agreement": "The slab's 4 methods with dispersion agree on the sign, and span 0.02 eV.", "zero_point_term_to_add_eV": {"r²SCAN+rVV10": -0.07}}], "rate_constants": {"about": "log₁₀ of rates in s⁻¹ over one saddle at one site, by harmonic transition-state theory. Each takes its method's energies, and r²SCAN+rVV10's quantum vibrations of the atoms that the zero-point terms cover, with those under 50 cm⁻¹ raised to that. The spread is that of the methods with dispersion. It isn't the whole error, since tunnelling, other paths, anharmonic motion and the other atoms' entropy are left out. None is given where a barrier is too low for the theory, or from a molecule that the method binds by under 3kT. They haven't been checked against measurements, and aren't rates of growth or etching.", "tables": [{"of": "From the gas over saddle 2. It's for a free site and an ideal gas at 1 Torr, and holds while adsorbed molecules mostly desorb again. None is given where they would mostly fill the site.", "rates": [{"celsius": 100, "log10_per_second": {"r²SCAN+rVV10": -14.7, "CCSD(T) on a cluster": -16.9, "HSE06-D3(BJ)": -15.4, "rev-vdW-DF2": -15.6, "RPBE": -21.4, "ωB97M-V": -16.3}, "spread_in_decades": 2.2}, {"celsius": 200, "log10_per_second": {"r²SCAN+rVV10": -11.5, "CCSD(T) on a cluster": -13.3, "HSE06-D3(BJ)": -12.0, "rev-vdW-DF2": -12.2, "RPBE": -16.8, "ωB97M-V": -12.7}, "spread_in_decades": 1.8}, {"celsius": 300, "log10_per_second": {"r²SCAN+rVV10": -9.4, "CCSD(T) on a cluster": -10.9, "HSE06-D3(BJ)": -9.8, "rev-vdW-DF2": -10.0, "RPBE": -13.8, "ωB97M-V": -10.4}, "spread_in_decades": 1.5}, {"celsius": 400, "log10_per_second": {"r²SCAN+rVV10": -7.9, "CCSD(T) on a cluster": -9.2, "HSE06-D3(BJ)": -8.3, "rev-vdW-DF2": -8.4, "RPBE": -11.7, "ωB97M-V": -8.8}, "spread_in_decades": 1.3}]}, {"of": "From the path's start over saddle 2. The molecule can desorb instead, so this doesn't rank gases by how readily they react.", "rates": [{"celsius": 100, "log10_per_second": {"r²SCAN+rVV10": -8.4, "CCSD(T) on a cluster": -10.5, "HSE06-D3(BJ)": -9.0, "rev-vdW-DF2": -8.8, "RPBE": null, "ωB97M-V": -9.8}, "spread_in_decades": 2.1}, {"celsius": 200, "log10_per_second": {"r²SCAN+rVV10": -4.7, "CCSD(T) on a cluster": -6.3, "HSE06-D3(BJ)": -5.1, "rev-vdW-DF2": -5.0, "RPBE": null, "ωB97M-V": -5.8}, "spread_in_decades": 1.6}, {"celsius": 300, "log10_per_second": {"r²SCAN+rVV10": -2.2, "CCSD(T) on a cluster": -3.6, "HSE06-D3(BJ)": -2.6, "rev-vdW-DF2": -2.5, "RPBE": null, "ωB97M-V": -3.2}, "spread_in_decades": 1.4}, {"celsius": 400, "log10_per_second": {"r²SCAN+rVV10": -0.6, "CCSD(T) on a cluster": -1.7, "HSE06-D3(BJ)": -0.9, "rev-vdW-DF2": null, "RPBE": null, "ωB97M-V": -1.3}}]}]}, "notes": ["A separate search over sites and conformers found no product of this equation alone that lies more than 0.05 eV below this path's."], "states": {"about": "All of these are r²SCAN+rVV10's, unless a key names another method. An atom's number is its place in the cell, and a bonded neighbour is any atom within about 1.3 times the sum of the covalent radii, which at a saddle can be a mere contact. Energies count from the surface before the step, with any arriving gas far away. An imaginary wavenumber is from DFT's curvature along a direction that the optimiser's model gave, so its size is a lower limit. Stiff vibrations are the harmonic ones above 1300 cm⁻¹, of the atoms around the reacting bonds alone. A slab's gap and edges are those of the whole thin slab at its k-points, surface states and underside included, so they aren't the material's own. Where a molecule has no bound empty level, its LUMO is a state of its box. The dipole is the whole cell's, and is positive where its positive end is on top.", "in_order": [{"state": "the surface before the step", "is": "a minimum", "lengths_Å": {"H154–H161": 2.25, "N151–H154": 1.01, "Si159–H161": 1.49}, "stiff_vibrations_per_cm": [1538, 2157, 2180, 2206, 3429, 3530, 3634], "bonded_neighbours_Å": {"N151": "H157 1.01, H154 1.01, Si92 1.72", "H154": "N151 1.01", "Si159": "H160 1.49, H161 1.49, H162 1.49, N134 1.71", "H161": "Si159 1.49"}, "bader_charges_e": {"N151": -1.58, "H154": 0.38, "Si159": 2.92, "H161": -0.71}, "gap_eV": {"r²SCAN+rVV10": 3.91, "HSE06-D3(BJ)": 4.4}, "band_edges_from_the_vacuum_eV": {"r²SCAN+rVV10": {"highest_filled": -4.54, "lowest_empty": -0.63}, "HSE06-D3(BJ)": {"highest_filled": -5.13, "lowest_empty": -0.73}}, "dipole_e_Å": 0.51}, {"state": "the arriving gas", "is": "a molecule of NH₃", "lengths_Å": {"N163–H164": 1.01}, "stiff_vibrations_per_cm": [1669, 1671, 3472, 3592, 3593], "bonded_neighbours_Å": {"N163": "H165 1.01, H164 1.01, H166 1.01", "H164": "N163 1.01"}, "bader_charges_e": {"N163": -1.05, "H164": 0.35}, "homo_lumo_gap_eV": {"r²SCAN+rVV10": 6.23, "HSE06-D3(BJ)": 6.76}}, {"state": "the path's start", "is": "a minimum", "energy_eV": -0.26, "lengths_Å": {"Si159–N163": 4.9, "H164–N151": 3.0, "H154–H161": 3.71, "N163–H164": 1.01, "N151–H154": 1.01, "Si159–H161": 1.49}, "bonded_neighbours_Å": {"N151": "H157 1.01, H154 1.01, Si92 1.73", "H154": "N151 1.01", "Si159": "H162 1.49, H161 1.49, H160 1.49, N134 1.71", "H161": "Si159 1.49", "N163": "H166 1.01, H164 1.01, H165 1.02", "H164": "N163 1.01"}, "bader_charges_e": {"N151": -1.58, "H154": 0.37, "Si159": 2.92, "H161": -0.71, "N163": -1.08, "H164": 0.35, "sum over the atoms from the gas": -0.02}, "gap_eV": {"r²SCAN+rVV10": 3.91, "HSE06-D3(BJ)": 4.42}, "dipole_e_Å": 0.41}, {"state": "saddle 1", "is": "a saddle", "energy_eV": 0.91, "lengths_Å": {"Si159–N163": 1.87, "H164–N151": 1.23, "H154–H161": 3.4, "N163–H164": 1.41, "N151–H154": 1.02, "Si159–H161": 1.57}, "angles_deg": {"H164–N163–Si159": 115, "H161–Si159–N163": 85, "N163–H164–N151": 169, "H154–N151–H164": 103, "N151–H154–H161": 82, "Si159–H161–H154": 107}, "imaginary_wavenumber_per_cm": 666, "bonded_neighbours_Å": {"N151": "H154 1.02, H157 1.03, H164 1.23, Si92 1.81", "H154": "N151 1.02", "Si159": "H162 1.51, H161 1.57, H160 1.59, N134 1.79, N163 1.87", "H161": "Si159 1.57", "N163": "H165 1.02, H166 1.02, Si159 1.87", "H164": "N151 1.23"}, "bader_charges_e": {"N151": -1.49, "H154": 0.38, "Si159": 2.98, "H161": -0.74, "N163": -1.4, "H164": 0.52}, "gap_eV": {"r²SCAN+rVV10": 3.61, "HSE06-D3(BJ)": 4.01}, "dipole_e_Å": 0.19}, {"state": "intermediate 1", "is": "a minimum", "energy_eV": 0.88, "lengths_Å": {"Si159–N163": 1.83, "H164–N151": 1.09, "H154–H161": 3.48, "N163–H164": 1.7, "N151–H154": 1.02, "Si159–H161": 1.58}}, {"state": "saddle 2", "is": "a saddle", "energy_eV": 1.07, "lengths_Å": {"Si159–N163": 1.79, "H164–N151": 1.02, "H154–H161": 1.72, "N163–H164": 2.41, "N151–H154": 1.05, "Si159–H161": 1.64}, "angles_deg": {"H164–N163–Si159": 105, "H161–Si159–N163": 85, "N163–H164–N151": 116, "H154–N151–H164": 102, "N151–H154–H161": 149, "Si159–H161–H154": 123}, "imaginary_wavenumber_per_cm": 91, "bonded_neighbours_Å": {"N151": "H157 1.02, H164 1.02, H154 1.05, Si92 1.84", "H154": "N151 1.05", "Si159": "H162 1.50, H160 1.58, H161 1.64, N163 1.79, N134 1.81", "H161": "Si159 1.64", "N163": "H165 1.01, H166 1.01, Si159 1.79", "H164": "N151 1.02"}, "bader_charges_e": {"N151": -1.39, "H154": 0.46, "Si159": 2.99, "H161": -0.71, "N163": -1.48, "H164": 0.46}, "gap_eV": {"r²SCAN+rVV10": 3.52, "HSE06-D3(BJ)": 3.95}, "dipole_e_Å": -0.01}, {"state": "the path's end", "is": "a minimum", "energy_eV": -0.57, "lengths_Å": {"Si159–N163": 1.72, "H164–N151": 1.01, "H154–H161": 0.74, "N163–H164": 4.02, "N151–H154": 3.44, "Si159–H161": 4.92}, "bonded_neighbours_Å": {"N151": "H164 1.01, H157 1.01, Si92 1.74", "H154": "H161 0.74", "Si159": "H160 1.49, H162 1.49, N134 1.71, N163 1.72", "H161": "H154 0.74", "N163": "H165 1.01, H166 1.01, Si159 1.72", "H164": "N151 1.01"}, "bader_charges_e": {"N151": -1.56, "H154": 0.02, "Si159": 3.03, "H161": -0.03, "N163": -1.58, "H164": 0.4}, "gap_eV": {"r²SCAN+rVV10": 3.97, "HSE06-D3(BJ)": 4.43}, "dipole_e_Å": 0.6}, {"state": "the surface after the step", "is": "a minimum", "lengths_Å": {"Si159–N163": 1.73, "H164–N151": 1.01, "N163–H164": 4.01}, "bonded_neighbours_Å": {"N151": "H164 1.01, H157 1.01, Si92 1.74", "Si159": "H160 1.49, H162 1.49, N134 1.71, N163 1.73", "N163": "H165 1.01, H166 1.01, Si159 1.73", "H164": "N151 1.01"}, "bader_charges_e": {"N151": -1.56, "Si159": 3.03, "N163": -1.58, "H164": 0.4}, "gap_eV": {"r²SCAN+rVV10": 3.88, "HSE06-D3(BJ)": 4.36}, "band_edges_from_the_vacuum_eV": {"r²SCAN+rVV10": {"highest_filled": -4.43, "lowest_empty": -0.55}, "HSE06-D3(BJ)": {"highest_filled": -5.02, "lowest_empty": -0.66}}, "dipole_e_Å": 0.61}, {"state": "the leaving gas", "is": "a molecule of H₂", "lengths_Å": {"H154–H161": 0.74}, "stiff_vibrations_per_cm": [4429], "bonded_neighbours_Å": {"H154": "H161 0.74", "H161": "H154 0.74"}, "bader_charges_e": {"H154": 0.0, "H161": 0.0}, "homo_lumo_gap_eV": {"r²SCAN+rVV10": 10.91, "HSE06-D3(BJ)": 11.49}}]}, "structures": {"about": "Positions in Å of the reacting groups and the atoms that hold them, with the vacuum along +z. The slab is periodic in its plane, so two bonded atoms may be printed a cell apart. The minima and saddles are r²SCAN+rVV10's.", "the path's start": "Si92 7.72 1.37 13.03; N134 8.57 -2.45 14.43; N151 6.72 1.30 14.43; H154 7.20 1.05 15.28; H157 6.07 2.06 14.58; Si159 8.73 -1.83 16.01; H160 7.68 -0.84 16.38; H161 10.04 -1.14 16.23; H162 8.65 -2.95 16.99; N163 4.14 -0.23 16.51; H164 5.06 -0.49 16.18; H165 3.72 0.31 15.76; H166 4.29 0.42 17.28", "saddle 1": "Si92 7.77 1.33 12.96; N134 8.56 -2.42 14.47; N151 6.79 1.46 14.47; H154 7.26 2.14 15.06; H157 5.88 1.88 14.22; Si159 8.02 -1.80 16.06; H160 6.82 -2.86 16.06; H161 9.02 -0.60 16.03; H162 8.63 -2.39 17.30; N163 6.70 -0.48 16.23; H164 6.69 0.48 15.21; H165 5.78 -0.87 16.42; H166 6.95 0.12 17.01", "saddle 2": "Si92 7.78 1.32 12.89; N134 8.52 -2.35 14.52; N151 6.86 1.31 14.49; H154 7.56 0.99 15.20; H157 6.43 2.21 14.71; Si159 7.93 -1.79 16.13; H160 7.19 -3.17 16.33; H161 8.51 -0.28 15.86; H162 8.91 -1.99 17.25; N163 6.36 -0.96 16.40; H164 6.14 0.58 14.56; H165 5.66 -1.53 16.86; H166 6.43 -0.07 16.88", "the path's end": "Si92 7.73 1.36 13.02; N134 8.59 -2.45 14.43; N151 6.75 1.32 14.46; H154 3.96 0.41 16.26; H157 7.32 1.30 15.29; Si159 8.41 -1.87 16.03; H160 8.75 -2.95 17.00; H161 4.09 0.27 16.99; H162 9.37 -0.75 16.23; N163 6.79 -1.41 16.41; H164 6.06 2.06 14.53; H165 6.46 -1.49 17.36; H166 6.37 -0.61 15.95"}, "run_times": ["search for the lowest product with the learned potential PET-MAD and D3(BJ), 2 runs (166 to 184 atoms): 868 to 1,170 s each on 16 vCPUs (AMD EPYC).", "first guesses at the step's saddles with the learned potential PET-MAD and D3(BJ), 2 runs (166 to 184 atoms): 462 to 1,298 s each on 16 vCPUs (AMD EPYC, Intel Xeon).", "relaxations with a learned potential, and not DFT, 3 runs (162 to 166 atoms): 35 to 53 s each on one shared H100.", "checks of the proposed structures with the learned potential PET-MAD and D3(BJ), 3 runs (166 to 184 atoms): 61 to 302 s each on 8 vCPUs (AMD EPYC).", "r²SCAN+rVV10 relaxation in our DFT code, with the learned potential PET-MAD choosing the steps, 14 runs (159 to 166 atoms): 32 to 92 s each on 16 vCPUs (AMD EPYC).", "r²SCAN+rVV10 single point in our DFT code, with a search for lower electronic states, 19 runs (159 to 166 atoms): 38 to 101 s each on 16 vCPUs (AMD EPYC, Intel Xeon).", "r²SCAN+rVV10 relaxation of a molecule in our DFT code, with the learned potential PET-MAD choosing the steps, 3 runs (2 to 25 atoms): 14 to 37 s each on 8 vCPUs (AMD EPYC, Intel Xeon).", "r²SCAN+rVV10 single point of a molecule in our DFT code, with a search for lower electronic states, 3 runs (2 to 25 atoms): 14 to 50 s each on 8 vCPUs (AMD EPYC).", "search for the step's paths with the learned potential PET-MAD and D3(BJ) (166 atoms): 5,965 s on 16 vCPUs (Intel Xeon).", "searches for saddles and their ends with a learned potential, and not DFT, 3 runs (166 atoms): 46 to 368 s each on one shared H100.", "turning groups about their bonds, with no energies: 3 s on 4 vCPUs (AMD EPYC).", "r²SCAN+rVV10 search for saddles and their ends in our DFT code, with the learned potential PET-MAD choosing the steps (166 atoms): 3,645 s on 16 vCPUs (AMD EPYC).", "rev-vdW-DF2 single point of a molecule in our DFT code, with a search for lower electronic states, 2 runs (2 to 4 atoms): 11 to 15 s each on 8 vCPUs (AMD EPYC).", "RPBE single point of a molecule in our DFT code, with a search for lower electronic states, 2 runs (2 to 4 atoms): 7 s each on 8 vCPUs (AMD EPYC, Intel Xeon).", "HSE06-D3(BJ) single point of a molecule in our DFT code, with a search for lower electronic states, 2 runs (2 to 4 atoms): 12 to 15 s each on 8 vCPUs (AMD EPYC, Intel Xeon).", "ωB97M-V single point of a molecule in our DFT code, with a search for lower electronic states, 2 runs (2 to 4 atoms): 38 s each on 8 vCPUs (AMD EPYC).", "rev-vdW-DF2 single point in our DFT code, with a search for lower electronic states (162 atoms): 39 s on 16 vCPUs (AMD EPYC).", "RPBE single point in our DFT code, with a search for lower electronic states (162 atoms): 25 s on 16 vCPUs (AMD EPYC).", "HSE06-D3(BJ) single point in our DFT code, with a search for lower electronic states (162 atoms): 21 s on one H200.", "ωB97M-V single point in our DFT code, with a search for lower electronic states (162 atoms): 26 s on one H200.", "rev-vdW-DF2 single points on 5 structures in our DFT code, with a search for lower electronic states (166 atoms): 225 s on 16 vCPUs (AMD EPYC).", "RPBE single points on 5 structures in our DFT code, with a search for lower electronic states (166 atoms): 166 s on 16 vCPUs (AMD EPYC).", "HSE06-D3(BJ) single points on 5 structures in our DFT code, with a search for lower electronic states (166 atoms): 78 s on one H200.", "ωB97M-V single points on 5 structures in our DFT code, with a search for lower electronic states (166 atoms): 144 s on one H200.", "r²SCAN+rVV10 force constants by finite differences in our DFT code, 6 runs (162 to 166 atoms): 572 to 1,012 s each on 16 vCPUs (AMD EPYC, Intel Xeon).", "r²SCAN+rVV10 force constants by finite differences in our DFT code, 2 runs (2 to 4 atoms): 28 to 47 s each on 8 vCPUs (AMD EPYC, Intel Xeon).", "single points of a molecule or a capped cluster in HSE06-D3(BJ), ωB97M-V, r²SCAN+rVV10, in a triple-zeta basis, in our DFT code, 8 runs (2 to 18 atoms): 4 to 14 s each on 8 vCPUs (AMD EPYC, Intel Xeon).", "CCSD(T) of a molecule or a capped cluster in a triple-zeta basis, with MP2 in a quadruple-zeta one, in our DFT code, 8 runs (2 to 18 atoms): 4 to 89 s each on 8 vCPUs (AMD EPYC, Intel Xeon)."]}